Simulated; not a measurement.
{"formula": "TlCuF3", "space_group": "I4/mcm", "property": "a calculation that gave no result", "of": {"calculation": "magnetocrystalline anisotropy", "settings": {"functional": "r2SCAN", "self-consistent": true}}, "method": {"name": "magnetocrystalline anisotropy, for the crystal as relaxed in r²SCAN+U (U = 3 eV on Cu)", "program": "dft"}, "notes": ["The remaining notes are on the crystal's structure and ground state.", "In our tests on five chlorides and bromides, the gap in r²SCAN with a U was up to 1.5 eV too narrow. We have tested no fluoride, whose gap may be several eV too narrow.", "r²SCAN+U can choose the wrong magnetic order, or give one to a crystal that really has none.", "Where Cu is beyond divalent, the gap and the moments can be false: r²SCAN with a U gave both to LaCuO₃, whose films are paramagnetic metals (Wang et al., arXiv:2504.07369, 2025)."], "structure": {"cell": {"a": 6.034, "c": 7.881}, "sites": [["Tl", "4a", 0, 0, 0.25], ["Cu", "4d", 0, 0.5, 0], ["F", "4b", 0, 0.5, 0.25], ["F", "8h", 0.2209, 0.7209, 0]], "relaxed_in": "r²SCAN+U (U = 3 eV on Cu)", "starting_structure": "a calculated one from the Alexandria database"}, "ground_state": {"method": "r²SCAN+U", "program": "dft", "energy_above_hull_meV_per_atom": 0, "magnetic_order": "antiferromagnetic"}, "notes_on_the_results": {"notes": ["The anisotropy is not settled, since letting the spins cant changes it by more than their canting explains, as where the runs fill the orbitals in different ways. The finest k-mesh has 32 points, with a smearing of 0.05 eV."]}, "run_times": {"this_calculation": ["r²SCAN single point with force-theorem magnetic anisotropy, stopped by an error (20 atoms, 32 k-points, spin-polarised): 32 s on 16 vCPUs (AMD EPYC).", "r²SCAN single point (20 atoms, 32 k-points, spin-polarised): 25 s on 4 vCPUs (AMD EPYC).", "pymatgen, Ewald sums of magnetic dipoles: 2 s on 4 vCPUs (Intel Xeon).", "r²SCAN+SOC single point, 4 runs (20 atoms, 32 k-points): 2.0 to 6.6 min each on 4 vCPUs (AMD EPYC), summing to 16 min.", "Together these used 74 vCPU-minutes."]}}